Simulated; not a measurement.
{"formula": "Nb4GaSi", "space_group": "P4/mcc", "property": "orbital make-up of the electronic states", "method": {"name": "r²SCAN, with Löwdin's projections of the states", "program": "our DFT code", "known_error": "In our tests on 61 crystals, our DFT code and VASP agreed within 0.05 eV on a centre and 1 point on a share nine times in ten, but another choice of orbitals often changes a share by 10 to 60% of itself, and typically moves a centre by 0.1 eV, or by 0.3 for an early metal's d and 0.7 for a metal's p."}, "notes": ["Our DFT code projects the states on free atoms' orbitals, made orthogonal by Löwdin's method, and our own script averages over energy, so counts and shares are approximate.", "A shell's centre is the mean energy of the middle 80% of its filled states, over all its element's atoms, and its marks are the means around their 10% and 90% points. Its count includes its share of the bonds, so a formally empty shell has one too.", "Energies are from the Fermi level, and states are counted down to −17 eV. A shell may have gaps between its marks, so its centre is a mean and needn't be a level. Weight in a distant band can pull a mark far out, and the centre too.", "Densities of states are of both spins, and are converged to about 5%, except beside narrow peaks and in dips. Those at the Fermi level are averaged over about 0.1 eV, so beside a steep edge they take in its tail.", "The rest of the states lies in shells that aren't named, such as most elements' outer s, or in no orbital, as between the atoms. Most metals' empty p shells aren't projected on, so their neighbours' counts and shares take in part of that weight."], "values": {"filled_shells": {"Nb 4d": {"electrons_per_atom": 4.2, "centre_eV": -2.13, "lower_mark_eV": -4.9, "upper_mark_eV": -0.6}, "Ga 4s": {"electrons_per_atom": 1.0, "centre_eV": -7.25, "lower_mark_eV": -9.0, "upper_mark_eV": -3.1}, "Ga 4p": {"electrons_per_atom": 2.3, "centre_eV": -3.01, "lower_mark_eV": -6.7, "upper_mark_eV": -1.3}, "Si 3p": {"electrons_per_atom": 2.8, "centre_eV": -3.89, "lower_mark_eV": -7.1, "upper_mark_eV": -1.8}}, "states_at_the_fermi_level_per_eV_per_atom": 0.65, "mean_states_per_eV_per_atom_in_ranges_from_the_fermi_level": {"−1.5 to 0 eV": 0.65, "−0.3 to 0 eV": 0.66, "0 to 0.3 eV": 0.69, "0 to 1.5 eV": 0.69}, "shares_at_the_fermi_level_percent": {"Nb 4d": 87, "Ga 4p": 2, "Si 3p": 2, "the rest": 9}, "states_at_the_fermi_level_per_eV_per_atom_of_its_element": {"Nb 4d": 0.85, "Ga 4s": 0.013, "Ga 4p": 0.092, "Si 3p": 0.073}}, "structure": {"cell": {"a": 6.231, "c": 5.15}, "sites": [["Nb", "8m", 0.1654, 0.3472, 0], ["Ga", "2a", 0, 0, 0.25], ["Si", "2c", 0.5, 0.5, 0.25]], "relaxed_in": "r²SCAN", "starting_structure": "a calculated one from the Alexandria database"}, "ground_state": {"method": "r²SCAN", "program": "our DFT code", "energy_above_hull_meV_per_atom": 41, "magnetic_order": "none"}, "notes_on_the_results": {"notes": ["Within 1.5 eV of the Fermi level the density of states, per eV and atom and averaged over about 0.1 eV, is highest (1.29) at the lower end of that range. Within 1.5 eV of the Fermi level it is lowest (0.42) at −0.50 eV."]}, "run_times": {"this_property": ["Our DFT code, r²SCAN single point with density of states (12 atoms, 252 k-points, 1,573-point k-mesh for the density of states): 20 s on 16 vCPUs (AMD EPYC)."]}}